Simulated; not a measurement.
{"formula": "WS2", "space_group": "P6_3/mmc", "property": "a calculation that gave no result", "of": {"calculation": "the study of a defect in HSE06", "settings": {"put": "Re", "on": "W"}}, "method": {"name": "the study of a defect in HSE06, for the crystal as relaxed in r²SCAN+rVV10", "program": "VASP 6.6.1"}, "notes": ["The remaining notes are on the crystal's structure and ground state.", "The gap in r²SCAN+rVV10 is typically 20 to 30% too narrow, by our tests."], "structure": {"cell": {"a": 3.17, "c": 12.492}, "sites": [["W", "2c", "1/3", "2/3", 0.25], ["S", "4f", "1/3", "2/3", 0.6249]], "relaxed_in": "r²SCAN+rVV10", "starting_structure": "a measured one from the Crystallography Open Database"}, "ground_state": {"method": "r²SCAN+rVV10", "program": "our DFT code", "energy_above_hull_meV_per_atom": 0, "magnetic_order": "none"}, "notes_on_the_results": {"notes": ["Not enough of the hybrid's runs finished soundly to give an energy."]}, "run_times": {"this_calculation": ["Our DFT code, r²SCAN single point, 2 runs (6 atoms): 3 s (98 k-points) and 3 s (432 k-points) on 4 vCPUs (AMD EPYC).", "Our DFT code, r²SCAN single point with band energies, 4 runs (6 atoms): from 2 s (98 k-points, bands at 21 k-points) to 6 s (98 k-points, bands at 79 k-points) on 4 vCPUs (AMD EPYC), summing to 14 s.", "Our DFT code, HSE06 single point with band energies (6 atoms, 243 k-points, bands at 2 k-points): 27 s on 16 vCPUs (AMD EPYC).", "Our DFT code, r²SCAN DFPT Γ-point phonons, permittivity and Born charges with their ground state (6 atoms, 243 k-points, 400-point k-mesh for the field's response in a reduced basis): 31 s on 16 vCPUs (AMD EPYC).", "pydefect, finite-size charge corrections, 23 runs: 2 to 5 s each on 4 vCPUs (AMD EPYC), summing to 53 s."]}}